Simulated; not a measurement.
{"formula": "Ni21Si2B6", "space_group": "Fm-3m", "property": "plasma frequency and Fermi velocity", "method": {"name": "r²SCAN", "program": "The DFT code and BoltzTraP2 26.3.1", "known_error": "In our tests on 28 metals, its plasma frequencies missed the measured ones by 13% in the median and were mostly too high, most of all in the magnets Fe and FeSn, at 1.7 and 2.6 times the measured."}, "notes": ["BoltzTraP2 interpolated the bands from 1240 irreducible k-points. The sums over the Fermi surface are at 300 K, without spin–orbit coupling. The plasma frequency is Drude's, unscreened. All electrons are taken to have one mean free path λ, which isn't calculated. Correlations that make electrons heavier are left out.", "These are the figures of the magnetic order that is given, and can change much with that order.", "The remaining notes are on the crystal's structure and ground state.", "r²SCAN can give a metal moments that are too large, or that the real one lacks, and can choose the wrong order."], "structure": {"cell": {"a": 10.318}, "sites": [["Ni", "4a", 0, 0, 0], ["Ni", "32f", 0.3792, 0.3792, 0.3792], ["Ni", "48h", 0, 0.1688, 0.1688], ["Si", "8c", 0.25, 0.25, 0.25], ["B", "24e", 0.2737, 0, 0]], "relaxed_in": "r²SCAN", "starting_structure": "a calculated one from the Alexandria database"}, "values": {"plasma_frequency_eV": 3.1, "rms_fermi_velocity_1e5_m_per_s": 2.63, "resistivity_times_mean_free_path_1e-16_ohm_m2": 14.9, "spin_polarisation_of_current_percent": 10}, "ground_state": {"method": "r²SCAN", "program": "dft", "energy_above_hull_meV_per_atom": 12, "magnetic_order": "ferromagnetic"}, "notes_on_the_results": {"notes": ["The mean plasma frequency is 2.30 eV for the majority spin and 2.07 eV for the minority spin, which add in squares. In these sums the two spins have 0.22 and 0.28 states per eV and atom, with root-mean-square velocities of 2.96 and 2.34 × 10⁵ m/s. With one relaxation time, the current's spin polarisation is 10%, in favour of the majority spin."]}, "run_times": {"this_property": ["r²SCAN single point with band energies, 23 runs (29 atoms, 8×8×8 k-mesh, spin-polarised): from 45 s (bands at 151 k-points) to 2.6 min (bands at 207 k-points) on 16 vCPUs, summing to 38 min.", "BoltzTraP2, band interpolation and Boltzmann transport, 6 runs (29 atoms): from 9 s (29 bands, 20 irreducible k-points) to 53 s (31 bands, 1,240 irreducible k-points) on 4 vCPUs, summing to 2.2 min.", "Together these used 10 vCPU-hours."]}}